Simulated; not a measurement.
{"formula": "SrLaMnRuO6", "space_group": "Pc", "property": "effective masses", "method": {"name": "r²SCAN+U without spin–orbit coupling or phonons, as the bare bands' conductivity masses, averaged over each edge's carriers at 300 K", "program": "The DFT code and BoltzTraP2 26.3.1", "known_error": "We have no test on magnets, whose masses depend strongly on the functional and the U."}, "notes": ["A carrier's mass is the harmonic mean over directions.", "The distance to the next band is the least at one k-point, among the states within 0.1 eV of the edge.", "A density-of-states mass is that of one band with both spins which would hold as many carriers.", "The moments are held in their order, which a real crystal may have lost at 300 K. Another order, even of nearly the same energy, can halve or double a heavy mass.", "These masses can depend strongly on the U, and with the same U two codes differed by a quarter in one of our tests. Real carriers in such a crystal may hop as small polarons, which are left out.", "Coordinates of k are in the reciprocal axes of the conventional cell.", "The remaining notes are on the crystal's structure and ground state.", "r²SCAN+U can choose the wrong magnetic order, or give one to a crystal that really has none."], "caution": "Some of these results are doubtful; see the notes after them.", "values": {"electron_mass_mₑ": 2.7, "electron_masses_by_direction_mₑ": {"at 27° from [101]": 2.0, "along b": 2.4, "at 8° from [10−1]": 5.5}, "electron_density_of_states_mass_mₑ": 1.6, "effective_density_of_conduction_states_at_300_K_per_cm3": 5.2e+19, "conduction_bottom_at": "zone-boundary point k = (0.5, 0, 0)", "distance_to_the_next_conduction_band_of_its_spin_eV": 0.0, "distance_to_the_conduction_bottom_of_the_other_spin_eV": 1.99, "hole_mass_mₑ": 0.9, "hole_masses_by_direction_mₑ": {"at 17° from a": 0.71, "across that direction": 1.1}, "hole_density_of_states_mass_mₑ": 1.5, "effective_density_of_valence_states_at_300_K_per_cm3": 4.8e+19, "valence_top_at": "zone-boundary point k = (0.5, 0, 0)", "distance_to_the_next_valence_band_of_its_spin_eV": 0.0, "distance_to_the_valence_top_of_the_other_spin_eV": 0.86}, "structure": {"cell": {"a": 5.606, "b": 5.678, "c": 9.703, "beta": 125.18}, "sites": [["Sr", "2a", 0, 0.2169, 0], ["La", "2a", 0.4856, 0.2944, 0.5011], ["Mn", "2a", 0.7441, 0.2431, 0.2506], ["Ru", "2a", 0.2433, 0.2474, 0.7494], ["O", "2a", 0.0055, 0.4575, 0.7849], ["O", "2a", 0.0916, 0.0359, 0.2912], ["O", "2a", 0.4114, 0.479, 0.2087], ["O", "2a", 0.4838, 0.0504, 0.7069], ["O", "2a", 0.5508, 0.2733, 0.99], ["O", "2a", 0.9175, 0.2344, 0.5079]], "relaxed_in": "r²SCAN+U (U = 1.7 eV on Mn)", "starting_structure": "a calculated one from the Materials Project"}, "ground_state": {"method": "r²SCAN+U", "program": "dft", "energy_above_hull_meV_per_atom": 0, "magnetic_order": "ferrimagnetic"}, "notes_on_the_results": {"notes": ["The gap of these bands, 0.34 eV, is well under HSE06's, 0.98, but HSE06 can overstate the gaps of such compounds, so either may be the nearer.", "The real crystal may be a metal, without these band edges.", "The remaining notes are on the crystal's structure and ground state.", "The crystal has moments on Ru, which has no U, and in our tests on such compounds the gap in r²SCAN+U was typically a third of HSE06's.", "The ground state leaves out spin–orbit coupling, which is strong on Ru, and can change or remove the moments, and with them the order and any gap."]}, "run_times": {"this_property": ["r²SCAN+U single point with band energies, 7 runs (20 atoms, 160 k-points, spin-polarised): from 31 s (bands at 67 k-points) to 1.8 min (bands at 320 k-points) on 16 vCPUs (AMD EPYC), summing to 8.3 min.", "BoltzTraP2, band interpolation and Boltzmann transport (20 atoms, 10 bands, 726 irreducible k-points): 30 s on 4 vCPUs (AMD EPYC).", "Together these used 2.3 vCPU-hours."]}}